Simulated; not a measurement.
{"formula": "NiGa2O4", "space_group": "R3m", "property": "band gap and magnetic moments under pressure", "method": {"name": "r²SCAN+U (U = 2.4 eV on Ni), from cells of slightly less and more volume with the shape and atoms relaxed, at 0 K", "program": "dft", "known_error": "In our tests of r²SCAN on nine mostly stiff crystals without moments, the gap's dE/d ln V was on average 1.0 eV from the measured one and its dE/dP 7 meV per GPa, though a soft crystal's error per GPa can be many times that, and those tests say nothing of a magnet's slopes."}, "notes": ["The remaining notes are on the crystal's structure and ground state.", "In our tests on oxides of divalent Mn or Ni, the gap in r²SCAN with a U was mostly too narrow, by up to 1.8 eV.", "r²SCAN+U can choose the wrong magnetic order, or give one to a crystal that really has none."], "caution": "The crystal's structure or ground state is in some doubt; see the notes after the results.", "values": {"gap_slope_with_pressure_meV_per_GPa": 18.8, "gap_slope_with_log_volume_eV": -3.77, "least_direct_gap_slope_with_log_volume_eV": -4.08, "log_moment_slope_with_log_volume": 0.06, "hydrostatic_bulk_modulus_GPa": 201}, "structure": {"cell": {"a": 5.861, "c": 14.45}, "sites": [["Ni", "3a", 0, 0, 0], ["Ni", "3a", 0, 0, 0.3737], ["Ga", "3a", 0, 0, 0.6184], ["Ga", "9b", 0.1693, 0.8307, 0.83], ["O", "3a", 0, 0, 0.2366], ["O", "3a", 0, 0, 0.7524], ["O", "9b", 0.1551, 0.8449, 0.0893], ["O", "9b", 0.1754, 0.8246, 0.5753]], "relaxed_in": "r²SCAN+U (U = 2.4 eV on Ni)", "starting_structure": "a calculated one from the Alexandria database"}, "ground_state": {"method": "r²SCAN+U", "program": "dft", "energy_above_hull_meV_per_atom": 65, "band_gap_eV": 1.91, "magnetic_order": "antiferromagnetic"}, "notes_on_the_results": {"notes": ["With 2% less and more volume (steps of 0.02 in ln V), and the shape and atoms relaxed, in the same magnetic order, the pressure changes by +4.19 and −3.83 GPa, which is a bulk modulus of 201 GPa. Each 1% of volume changes a by 0.33% and c by 0.34%.", "The r²SCAN+U gap changes by +76 meV when squeezed and by −75 meV when stretched, so dE/d ln V is −3.77 eV and dE/dP is 18.8 meV per GPa.", "The least direct gap changes by +83 meV when squeezed and by −80 meV when stretched, so its dE/d ln V is −4.08 eV and its dE/dP is 20.3 meV per GPa.", "The integral of the spin density's size, which is 0.28 μB per atom, changes by −0.13% when squeezed and by +0.12% when stretched, so d ln m/d ln V is 0.06.", "The remaining notes are on the crystal's structure and ground state.", "The crystal lies 65 meV per atom above another structure of this formula, one from OQMD in space group P4_122."]}, "run_times": {"this_property": ["r²SCAN+U relaxation in a fixed cell, 5 runs (28 atoms, 196 k-points, spin-polarised): from 34 s (1 step) to 50 s (4 steps) on 16 vCPUs (AMD EPYC), summing to 3.5 min.", "r²SCAN+U single point with band energies, 3 runs (28 atoms, 196 k-points, bands at 22 k-points, spin-polarised): 28 to 31 s each on 16 vCPUs (AMD EPYC), summing to 88 s.", "Together these used 80 vCPU-minutes."]}}